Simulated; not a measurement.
{"formula": "RbTlTe5", "space_group": "Cm", "property": "Bader charges", "method": {"name": "r²SCAN+rVV10, with Bader's analysis of the density", "program": "our DFT code", "known_error": "In our tests on over 100 crystals, our DFT code's and VASP's mean charges of an element differed by 0.01 e in the median, and by about 0.3 e at most, in perchlorates, where our DFT code's match a calculation with all the electrons."}, "notes": ["Sites are numbered by element in the order of the structure's list, and are given only where an element's atoms differ by 0.05 e or more.", "A Bader charge is not an oxidation state: in a salt it's usually smaller, and in an alloy it also counts how the atoms share the space.", "Our own script averages the atoms' charges, and gives any maximum of the density on a bond between two like atoms of a non-metal or metalloid to those atoms.", "The values leave out spin–orbit coupling.", "The remaining notes are on the crystal's structure and ground state.", "The ground state's two gaps alone don't show whether spin–orbit coupling has inverted the bands."], "caution": "The crystal's structure or ground state is in some doubt; see the notes after the results.", "structure": {"cell": {"a": 11.394, "b": 8.945, "c": 5.651, "beta": 116.57}, "sites": [["Rb", "2a", 0, 0, 0], ["Tl", "2a", 0.3806, 0, 0.7112], ["Te", "2a", 0.6846, 0, 0.3397], ["Te", "4b", 0.0832, 0.2588, 0.5833], ["Te", "4b", 0.278, 0.249, 0.1097]], "relaxed_in": "r²SCAN+rVV10", "starting_structure": "a calculated one from the Open Quantum Materials Database"}, "values": {"mean_charges_e": {"Rb": 0.78, "Tl": 0.5, "Te": -0.26}, "charges_of_unlike_sites_e": {"Te1": 0.07, "Te2": -0.34, "Te3": -0.34}, "mean_basin_volumes_Å3": {"Rb": 27.8, "Tl": 33.8, "Te": 39.2}}, "ground_state": {"method": "r²SCAN+rVV10", "program": "our DFT code", "energy_above_hull_meV_per_atom": 9, "magnetic_order": "none"}, "notes_on_the_results": {"notes": ["The remaining notes are on the crystal's structure and ground state.", "In r²SCAN+rVV10, a gap as narrow as this crystal's is often half the real one, or less."]}, "run_times": {"this_property": ["Our DFT code, r²SCAN+rVV10 single point with Bader charges (7 atoms, 175 k-points): 62 s on 4 vCPUs (Intel Xeon)."]}}